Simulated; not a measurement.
{"conductor": "Ru (hcp)", "grain_boundary": "asymmetric 86° boundary (8 -9 1 5)/(4 -3 -1 -15)", "guest": "O", "series": ["One O atom in each repeat of the asymmetric 86° boundary (8 -9 1 5)/(4 -3 -1 -15) of Ru (hcp)"], "method_of_the_energies": "Plane-wave PAW DFT in our DFT code, at 0 K, without vibrations or spin–orbit coupling. The periodic cell has 234 atoms, and two boundaries about 16 Å apart, which an inversion makes alike. r²SCAN relaxed its atoms (to 0.015 eV/Å, on a coarser mesh, and without the program's test for saddles) and its third vector. The energies are single points on a mesh of 20 k-points in the whole zone, in a single layer along the normal, with a Gaussian smearing of 0.15 eV extrapolated to none, and with the search for lower electronic states on. Those in PBEsol and RPBE are on r²SCAN's structures, scaled evenly to each method's own bulk volume. The plane waves fade out smoothly around 540 eV in r²SCAN, 510 eV in PBEsol and 510 eV in RPBE. The segregation energy is the cost of moving the guest to the boundary from the perfect crystal, so a negative one favours the boundary. In the perfect crystal the guest has the lowest of 3 forms that r²SCAN relaxed, in holes that a learned potential proposed or in an atom's place. That cell is fixed, and has 144 sites and 66 k-points. Any of the host's atoms that are gained or lost count at the bulk's energy. The clean boundary has the same cutoffs and k-points.", "method_of_the_resistance": "Landauer transmission at zero bias between two semi-infinite perfect crystals, from plane-wave PAW DFT in our DFT code, in r²SCAN, PBEsol and LAK (the meta-GGA of Lebeda, Aschebrock and Kümmel), all on one structure. The junction's potential comes from a slab of 350 atoms, with about 15 Å or more of each crystal, k-points that span 38 Å or more, a Gaussian smearing of 0.1 eV and no search for lower electronic states. Each crystal's potential comes from a bulk run of its own. The plane waves fade out smoothly around 540 eV in r²SCAN, 510 eV in PBEsol and 570 eV in LAK. The conductance per area, G, is averaged over the electrons' energies at 300 K, with the atoms at rest, and is summed over 52 inequivalent k-points in r²SCAN, on a fixed mesh of 10×10. With G₁ and G₂ the perfect crystals' ballistic conductances, the specific resistance is 1/G − (1/G₁ + 1/G₂)/2, a formula that takes the arriving electrons' directions to be randomised. 1 fΩ m² is 10⁻¹⁵ Ω m². The junction is one boundary of the periodic cell, cut midway to the next on each side, and not relaxed again. The program's second, refined self-consistent run was left out.", "structure_found_by": "The clean boundary is the lowest that r²SCAN relaxed after a search on learned potentials. The learned potential PET-MAD relaxed one O atom in each of 161 of the boundary's holes, which gave 143 unlike sites that lie within 4 Å of its plane and beside a disturbed atom. This series takes that potential's three lowest, and others spread evenly over its ranks. This one was number 2 from the lowest, and r²SCAN relaxed it, with no annealing. The guests repeat with the cell.", "tests": "For three lone O and C atoms at such boundaries in Ru and Cu, finer meshes at the boundary changed the segregation energy by at most 0.025 eV (2.5%). A finer sum over k-points, with 15 Å of each crystal in place of 11, changed the added resistance by at most 3% of itself. Thicker grains weren't tested with a guest. Without one, grains about 1.7 times as thick changed the resistance by 7% in MoSi2, by 4% in Cu and by under 2% in seven other conductors. On 15 ordered grain boundaries in 11 conductors, 25 Å of each crystal in the slab changed the resistance by at most 0.5%. As a second code, SIESTA with TBtrans repeated 21 of our smaller general boundaries and faults in PBEsol, on the same structures and by the same formula. Of those, 9 had guests, and all were drawn at random. Our DFT code's whole resistance differed from SIESTA's by a median 0.9%, and by at most 19%.", "lab_check": "We found no usable measurement of what a known amount of an impurity adds to a boundary's resistance. On elemental metals' clean boundaries this method missed its lab check, as in earlier studies, since real polycrystals resisted up to several times as much. These energies haven't been compared with measurements.", "geometry": {"chosen": "At random, from the boundaries with unlike planes on the two sides that fit a small periodic cell, are turned by over 15° and lie over 10° from a symmetric one. It stands for a general boundary, but isn't a draw from a real film's.", "lower grain": {"plane": "(8 -9 1 5)", "along_x": "[0 -1 1 -2]"}, "upper grain": {"plane": "(4 -3 -1 -15)", "along_x": "[-2 -5 7 0]"}, "disorientation_deg": 86, "that_smallest_equivalent_rotation's_axis_from_the_boundary's_normal_deg": 52, "largest_strain_of_either_grain_in_the_plane_percent": 0.14, "r²SCAN_lattice_constants_A": [2.704, 2.704, 4.262]}, "guests_per_nm2": 0.97, "segregation_energy_eV": {"r²SCAN": -2.11, "PBEsol": -2.21, "RPBE": -1.97}, "resistance": {"r²SCAN": {"specific_resistance_fOhm_m2": 0.846, "conductance_per_fOhm_m2": 0.6871, "perfect_crystal's_ballistic_conductance_per_fOhm_m2": {"lower grain": 1.53, "upper grain": 1.76}, "percent_of_channels_reflected": {"lower grain": 55.2, "upper grain": 61.0}, "percent_that_must_reflect_for_want_of_a_channel_at_the_same_wavevector_of_this_cell": {"lower grain": 0.0, "upper grain": 13.0}, "change_in_the_resistance_on_every_other_k_point_percent": 0.7}, "PBEsol": {"specific_resistance_fOhm_m2": 0.848, "conductance_per_fOhm_m2": 0.6847, "perfect_crystal's_ballistic_conductance_per_fOhm_m2": {"lower grain": 1.53, "upper grain": 1.75}, "percent_of_channels_reflected": {"lower grain": 55.2, "upper grain": 60.9}, "percent_that_must_reflect_for_want_of_a_channel_at_the_same_wavevector_of_this_cell": {"lower grain": 0.0, "upper grain": 13.0}, "change_in_the_resistance_on_every_other_k_point_percent": 0.6}, "LAK": {"specific_resistance_fOhm_m2": 0.853, "conductance_per_fOhm_m2": 0.6841, "perfect_crystal's_ballistic_conductance_per_fOhm_m2": {"lower grain": 1.54, "upper grain": 1.77}, "percent_of_channels_reflected": {"lower grain": 55.5, "upper grain": 61.3}, "percent_that_must_reflect_for_want_of_a_channel_at_the_same_wavevector_of_this_cell": {"lower grain": 0.0, "upper grain": 13.0}, "change_in_the_resistance_on_every_other_k_point_percent": 0.7}}, "its_range_across_methods_as_percent_of_their_mean": 0.9, "resistivity_that_one_such_boundary_across_a_line_every_10_nm_would_add_uOhm_cm": {"r²SCAN": 8.46, "PBEsol": 8.48, "LAK": 8.53}, "the_clean_boundary": {"r²SCAN_energy_J_m2": 2.27, "specific_resistance_fOhm_m2": {"r²SCAN": 0.814, "PBEsol": 0.816, "LAK": 0.822}}, "added_resistance": {"fOhm_m2": {"r²SCAN": 0.032, "PBEsol": 0.032, "LAK": 0.032}, "as_percent_of_the_clean": {"r²SCAN": 3.9, "PBEsol": 4.0, "LAK": 3.8}, "agreement": "Every method has the resistance rise.", "fOhm_m2_on_every_other_k_point": {"r²SCAN": 0.031, "PBEsol": 0.032, "LAK": 0.03}}, "the_boundary": {"about": "In r²SCAN, against the perfect crystal with as many atoms. An atom is disturbed if its dozen or so nearest neighbours lie, as a root mean square, over 0.26 Å from their places on either side. Those counts, the distances and the holes are of the host's atoms alone. A guest's neighbours reach to 1.25 times its shortest bond to another element, allowing for the atoms' sizes.", "guests": [{"height_over_the_boundary's_plane_A": 1.4, "neighbours_A": [["Ru", 1.96], ["Ru", 1.98], ["Ru", 2.0], ["Ru", 2.02]], "Voronoi_volume_A3": 10.8, "Bader_charge_e": -0.97}], "the_guest_in_the_bulk": {"sort": "an added atom", "neighbours_A": [["Ru", 1.88], ["Ru", 1.91], ["Ru", 1.91], ["Ru", 1.91]], "Voronoi_volume_A3": 9.9, "Bader_charge_e": -0.98}, "farthest_that_a_host_atom_moved_A": 0.27, "with_the_guests": {"repeat's_area_A2": 103.6, "excess_volume_A3_per_A2": 0.39, "disturbed_atoms_per_nm2": 40.6, "thickness_of_their_layer_A": 6.7, "change_in_pairs_within_3.24_A_per_nm2": {"Ru–Ru": -22.2}, "shortest_distances_A": {"Ru–Ru": {"here": 2.38, "in_the_bulk": 2.64}}, "roomiest_hole's_distance_to_its_atoms_A": {"here": 2.2, "in_the_bulk": 1.89}}, "clean": {"repeat's_area_A2": 103.6, "excess_volume_A3_per_A2": 0.33, "disturbed_atoms_per_nm2": 38.6, "thickness_of_their_layer_A": 6.7, "change_in_pairs_within_3.24_A_per_nm2": {"Ru–Ru": -19.3}, "shortest_distances_A": {"Ru–Ru": {"here": 2.38, "in_the_bulk": 2.64}}, "roomiest_hole's_distance_to_its_atoms_A": {"here": 2.19, "in_the_bulk": 1.89}}}, "structure": {"repeat_in_the_plane_A": [[9.7382, 0.0, 0.0], [0.3638, 10.6345, 0.0]], "lower_crystal": {"fills_the_heights_below_A": -0.13, "vectors_A": [[9.7382, 0.0, 0.0], [0.3638, 10.6345, 0.0], [1.1266, -2.4437, 0.2608]], "atoms_A": [["Ru", 5.617, 1.09, -0.022], ["Ru", 4.123, 0.629, 2.108]]}, "atoms_between_A": [["Ru", 5.618, 1.088, -0.022], ["Ru", 4.484, 9.547, 0.022], ["Ru", 7.107, 9.277, 0.236], ["Ru", 5.614, 7.102, 0.283], ["Ru", 8.234, 6.834, 0.503], ["Ru", 6.735, 4.657, 0.549], ["Ru", 9.358, 4.391, 0.765], ["Ru", 7.857, 2.217, 0.808], ["Ru", 0.747, 1.951, 1.023], ["Ru", 9.349, 10.404, 1.063], ["Ru", 2.237, 10.139, 1.287], ["Ru", 0.744, 7.96, 1.315], ["Ru", 3.368, 7.699, 1.539], ["Ru", 1.873, 5.52, 1.585], ["Ru", 4.5, 5.252, 1.809], ["Ru", 2.997, 3.077, 1.853], ["Ru", 5.614, 2.811, 2.063], ["Ru", 4.124, 0.631, 2.11], ["Ru", 6.738, 0.365, 2.314], ["Ru", 5.62, 8.826, 2.37], ["Ru", 8.236, 8.548, 2.582], ["Ru", 6.75, 6.372, 2.634], ["Ru", 9.364, 6.107, 2.831], ["Ru", 7.882, 3.922, 2.909], ["Ru", 0.763, 3.676, 3.112], ["Ru", 8.992, 1.489, 3.149], ["Ru", 1.888, 1.224, 3.344], ["Ru", 0.76, 9.684, 3.429], ["Ru", 3.377, 9.412, 3.608], ["Ru", 1.864, 7.249, 3.671], ["Ru", 4.503, 6.977, 3.859], ["Ru", 2.988, 4.807, 3.949], ["Ru", 5.613, 4.508, 4.147], ["Ru", 4.095, 2.332, 4.212], ["Ru", 6.709, 2.067, 4.415], ["Ru", 5.571, 10.526, 4.485], ["Ru", 8.204, 10.286, 4.647], ["Ru", 6.746, 8.096, 4.745], ["Ru", 9.381, 7.821, 4.923], ["Ru", 7.884, 5.641, 4.983], ["Ru", 0.774, 5.409, 5.228], ["Ru", 9.013, 3.25, 5.243], ["Ru", 0.386, 0.78, 5.404], ["Ru", 1.876, 2.946, 5.512], ["Ru", 1.912, 8.988, 5.76], ["Ru", 2.979, 0.515, 5.795], ["Ru", 3.03, 6.545, 5.946], ["Ru", 4.521, 8.701, 6.039], ["Ru", 5.606, 6.26, 6.187], ["Ru", 4.137, 4.02, 6.294], ["Ru", 6.784, 3.751, 6.489], ["Ru", 7.877, 1.365, 6.618], ["Ru", 5.234, 1.592, 6.656], ["Ru", 9.319, 9.53, 6.845], ["Ru", 6.716, 9.868, 6.851], ["Ru", 7.898, 7.334, 7.057], ["Ru", 0.88, 7.176, 7.291], ["Ru", 9.026, 4.988, 7.364], ["Ru", 1.898, 4.659, 7.49], ["Ru", 2.902, 2.129, 7.831], ["Ru", 0.34, 1.303, 7.903], ["Ru", 3.968, 10.208, 8.127], ["Ru", 4.032, 5.772, 8.18], ["Ru", 5.684, 7.972, 8.357], ["Ru", 6.617, 5.424, 8.409], ["Ru", 1.37, 9.61, 8.566], ["Ru", 5.208, 3.385, 8.605], ["Ru", 6.749, 1.08, 8.826], ["Ru", 8.083, 3.154, 8.896], ["Ru", 8.185, 9.087, 8.995], ["Ru", 0.867, 3.3, 9.197], ["Ru", 3.063, 7.897, 9.304], ["Ru", 0.434, 7.386, 9.712], ["Ru", 4.51, 1.453, 9.936], ["Ru", 1.99, 0.937, 10.019], ["Ru", 7.709, 6.793, 10.024], ["O", 5.674, 8.956, 10.116], ["Ru", 9.058, 0.352, 10.337], ["Ru", 5.007, 6.085, 10.376], ["Ru", 2.35, 5.494, 10.394], ["Ru", 9.43, 5.007, 10.644], ["Ru", 6.86, 10.39, 10.805], ["Ru", 6.823, 4.286, 10.901], ["Ru", 4.084, 9.775, 10.917], ["Ru", 1.58, 9.195, 11.121], ["Ru", 4.22, 3.765, 11.215], ["Ru", 8.746, 8.653, 11.507], ["Ru", 1.654, 3.192, 11.518], ["Ru", 8.695, 2.607, 11.653], ["Ru", 6.105, 7.941, 11.784], ["Ru", 3.43, 7.39, 11.936], ["Ru", 6.109, 1.996, 11.991], ["Ru", 0.853, 6.785, 12.207], ["Ru", 3.442, 1.364, 12.251], ["Ru", 0.831, 0.808, 12.5], ["Ru", 7.948, 6.194, 12.508], ["Ru", 7.981, 0.217, 12.798], ["Ru", 5.334, 5.576, 12.816], ["Ru", 2.724, 5.009, 12.968], ["Ru", 5.663, 10.22, 13.108], ["Ru", 9.832, 4.403, 13.209], ["Ru", 3.066, 9.639, 13.292], ["Ru", 7.217, 3.806, 13.485], ["Ru", 0.469, 9.046, 13.604], ["Ru", 4.588, 3.213, 13.785], ["Ru", 7.589, 8.435, 13.844], ["Ru", 1.964, 2.61, 14.057], ["Ru", 4.947, 7.83, 14.096], ["Ru", 9.089, 2.044, 14.315], ["Ru", 2.338, 7.238, 14.336], ["Ru", 6.464, 1.439, 14.551], ["Ru", 9.46, 6.639, 14.572], ["Ru", 3.83, 0.85, 14.853], ["Ru", 6.836, 6.057, 14.878], ["Ru", 1.21, 0.251, 15.077], ["Ru", 4.202, 5.448, 15.134], ["Ru", 1.586, 4.873, 15.362], ["Ru", 8.703, 10.294, 15.381]], "upper_crystal": {"fills_the_heights_above_A": 15.503, "vectors_A": [[-9.7382, 0.0, 0.0], [-0.3638, -10.6345, 0.0], [-2.6212, -0.5951, 0.2604]], "atoms_A": [["Ru", -1.033, 4.274, 15.655], ["Ru", -0.656, 2.032, 14.31]]}}, "run_times": ["relaxations of the guest in the boundary's holes, on the learned potential PET-MAD (234 atoms): 521 s on 32 vCPUs (Intel Xeon).", "r²SCAN relaxation of the boundary with its guest, in our DFT code (234 atoms): 20 s on one H200.", "r²SCAN single points of the grains' perfect crystals, in our DFT code, 2 runs (2 atoms): 8 to 21 s each on one H200.", "r²SCAN relaxation of the clean boundary, in our DFT code (232 atoms): 12 s on one H200.", "relaxations of the guest in the perfect crystal's holes, on the learned potential PET-MAD (145 atoms): 95 s on 16 vCPUs (Intel Xeon).", "r²SCAN relaxation of the guest in the perfect crystal, in our DFT code, 3 runs (144 to 145 atoms): 184 to 344 s each on 16 vCPUs (AMD EPYC).", "r²SCAN single point of the perfect supercell, in our DFT code (144 atoms): 56 s on 16 vCPUs (AMD EPYC).", "r²SCAN single point of the guest in the perfect crystal, in our DFT code (145 atoms): 90 s on one H200.", "r²SCAN single point of the perfect supercell, in our DFT code (144 atoms): 72 s on one H200.", "PBEsol relaxation of the bulk, in our DFT code (2 atoms): 8 s on 16 vCPUs (AMD EPYC).", "PBEsol single point of the guest in the perfect crystal, in our DFT code (145 atoms): 56 s on one H200.", "PBEsol single point of the perfect supercell, in our DFT code (144 atoms): 40 s on one H200.", "RPBE relaxation of the bulk, in our DFT code (2 atoms): 9 s on 16 vCPUs (AMD EPYC).", "RPBE single point of the guest in the perfect crystal, in our DFT code (145 atoms): 57 s on one H200.", "RPBE single point of the perfect supercell, in our DFT code (144 atoms): 44 s on one H200.", "r²SCAN single point of the bicrystal with its guests, in our DFT code (234 atoms): 179 s on one H200.", "PBEsol single point of the bicrystal with its guests, in our DFT code (234 atoms): 116 s on one H200.", "PBEsol single points of the grains' perfect crystals, in our DFT code (2 atoms): 9 s on one H200.", "RPBE single point of the bicrystal with its guests, in our DFT code (234 atoms): 56 s on one H200.", "RPBE single points of the grains' perfect crystals, in our DFT code (2 atoms): 10 s on one H200.", "r²SCAN single point of the bicrystal, in our DFT code (232 atoms): 176 s on one H200.", "PBEsol single point of the bicrystal, in our DFT code (232 atoms): 81 s on one H200.", "RPBE single point of the bicrystal, in our DFT code (232 atoms): 50 s on one H200.", "r²SCAN transmission in our DFT code, 2 runs (349 to 350 atoms): 325 to 333 s each on one H200.", "PBEsol transmission in our DFT code, 2 runs (349 to 350 atoms): 302 to 310 s each on one H200.", "LAK transmission in our DFT code, 2 runs (349 to 350 atoms): 373 to 375 s each on one H200.", "r²SCAN relaxation of the boundary with its guests taken out again, in our DFT code (232 atoms): 22 s on one H200."]}